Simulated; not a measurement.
{"formula": "LiCuCO3", "space_group": "P2_1/c", "property": "point defect", "of": {"defect": "F on O's site", "site": ["O", "4e", 0.1524, 0.2425, 0.445]}, "method": {"name": "HSE06 supercell at one k-point, with the atoms held where r²SCAN left them after a search in PBEsol, and corrected for its size", "program": "VASP 6.6.1, with our DFT code for the band gap and the permittivities, and pydefect 0.10.1 for the correction", "known_error": "Twenty donors' levels were 0.13 eV from measured ones on average, but the eight deeper than 0.1 eV were 0.3 off and the worst 1.2; it binds localised holes less deeply than our study in r²SCAN, by up to 2 eV in the widest gaps."}, "notes": ["Only the nearest neighbours are listed, so longer bonds may be left out.", "The remaining notes are on the crystal's structure and ground state.", "r²SCAN binds monovalent Cu in oxides too weakly against divalent Cu and the metal, by about 0.1 eV for each Cu atom in our test against measurement. So it makes Cu₂O unstable against CuO and Cu, though the real one is stable.", "r²SCAN puts Cu's and Ag's filled d levels too high, so such a compound's gap is typically 0.8 to 1.5 eV too narrow, and can close."], "caution": "Some of these results are doubtful; see the notes after them.", "structure": {"cell": {"a": 4.636, "b": 3.035, "c": 16.637, "beta": 95.21}, "sites": [["Li", "4e", 0.1754, 0.2492, 0.0609], ["Cu", "4e", 0.2976, 0.67, 0.7225], ["C", "4e", 0.2844, 0.17, 0.3831], ["O", "4e", 0.142, -0.0033, 0.3202], ["O", "4e", 0.1524, 0.2425, 0.445], ["O", "4e", 0.4417, 0.7386, 0.6177]], "relaxed_in": "r²SCAN", "starting_structure": "a calculated one from the Alexandria database"}, "values": {"host_band_gap_eV": 3.56, "stable_charges": [1, -1], "further_charges_may_be_stable": true, "transition_levels": [{"charges": "+1/-1", "above_valence_band_eV": 1.2, "below_conduction_band_eV": 2.36}]}, "ground_state": {"method": "r²SCAN", "program": "our DFT code", "energy_above_hull_meV_per_atom": 35, "magnetic_order": "none"}, "notes_on_the_results": {"notes": ["Charges from +1 to −1 were calculated, in a supercell of 144 atoms whose images lie 9.3 Å apart. There, at one mean-value k-point, away from Γ, VASP relaxed 13 defect structures with PBEsol, and then, with r²SCAN, the best at each charge that the defect held. A relaxation stops, often at its first step in the second functional, once it is predicted to gain under 4 meV more in the first or 8 meV in the second, and that gain is counted. One that runs out of steps may have up to 50 meV left. The size correction (after Kumagai and Oba) uses a static permittivity of 6.3 to 9.9 by axis. Of three sites it is on the one that is lowest at a charge of +1, by 0.25 and 0.38 eV in PBEsol. Its other charges were started only there, and on another site its levels may differ.", "VASP then ran HSE06 on four of the defect's structures and on the perfect cell, with the atoms held. Those are the states that were stable in r²SCAN or might become so, and the hybrid hasn't tested any other charge. The valence-band top is the perfect cell's highest level, moved by r²SCAN's step from its k-point to the true top, and the gap of 3.6 eV is HSE06's by our DFT code.", "As the Fermi level rises through the gap, the defect's charge goes from +1 to −1. (+1/−1) lies 1.20 eV above the valence-band top and 2.36 eV below the conduction-band bottom. It takes more than one electron at once, but there the charge 0 lies 0.06 eV higher, so near that a negative U isn't shown.", "Counting from the valence-band top, the study from r²SCAN's energies, in the same gap, has (+1/0) unsettled at 0.85 eV; (0/−1) at 1.39 eV. That study's energy at a charge of 0 isn't plain r²SCAN's, whose self-interaction tends to spread a carrier. The trapped hole's energy is taken from its orbital, as calculated in the same structure without that carrier.", "At a charge of +1, it has 1 C at 1.39 Å, where O had 1 C at 1.27 Å and 1 Li at 1.92 Å (of which 1 Li is now 2.25 Å away). At a charge of −1, it has 3 Li at 1.73 to 1.79 Å, where O had 1 C at 1.27 Å and 1 Li at 1.92 Å (of which 1 C is now 2.87 Å away), and lies 0.6 Å off the site, and one C atom has moved 1.0 Å away from the defect's site.", "At a charge of 0, HSE06 leaves a force of 1.0 eV/Å, net of any in the perfect cell, on an atom of a localised state that misses being stable by 0.06 eV, so that state might gain up to some tenths of an eV by relaxing. With self-interaction taken out, the study in r²SCAN traps a hole 1.39 eV from the valence-band top, at a charge of 0. Methods can differ by half an eV or more on such a carrier, even on one structure.", "HSE06 often makes so wide a gap too narrow, by a few tenths of an eV or, in the widest, by over 2 eV, so levels may lie further from one edge or both than is given, and one just inside the true gap may be missed.", "The remaining notes are on the crystal's structure and ground state.", "Learned potentials relaxed some other structures of this formula and put them higher, and DFT didn't calculate them, so one may still be lower."]}, "run_times": {"this_property": ["Our DFT code, r²SCAN single point (24 atoms, 40 k-points): 17 s on 4 vCPUs (Intel Xeon).", "Our DFT code, HSE06 single point with band energies (24 atoms, 50 k-points, bands at 1 k-point): 60 s on 16 vCPUs (AMD EPYC).", "Our DFT code, r²SCAN single point with band energies (24 atoms, 100 k-points, bands at 4 k-points): 6 s on 16 vCPUs (AMD EPYC).", "Our DFT code, r²SCAN DFPT Γ-point phonons, permittivity and Born charges with their ground state (24 atoms, 70 k-points, further k-points of its own for the field's response): 49 s on 16 vCPUs (AMD EPYC).", "pydefect, finite-size charge corrections, 21 runs: 2 to 5 s each on 4 vCPUs (AMD EPYC), summing to 78 s.", "Its runs, timed or not, include those on the perfect crystal, and the semilocal search for the defect's structures."]}}